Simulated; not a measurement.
{"formula": "Ca3Ag8Bi", "space_group": "R3m", "property": "Bader charges", "method": {"name": "r²SCAN, with Bader's analysis of the density", "program": "our DFT code", "known_error": "In our tests on over 100 crystals, our DFT code's and VASP's mean charges of an element differed by 0.01 e in the median, and by about 0.3 e at most, in perchlorates, where our DFT code's match a calculation with all the electrons."}, "notes": ["Sites are numbered by element in the order of the structure's list, and are given only where an element's atoms differ by 0.05 e or more.", "A Bader charge is not an oxidation state: in a salt it's usually smaller, and in an alloy it also counts how the atoms share the space.", "Our own script averages the atoms' charges, and gives any maximum of the density on a bond between two like atoms of a non-metal or metalloid to those atoms.", "Electrons between the atoms, as in an electride, count as an atom's unless the density has a maximum there.", "The values leave out spin–orbit coupling."], "structure": {"cell": {"a": 5.655, "c": 28.267}, "sites": [["Ca", "3a", 0, 0, 0], ["Ca", "3a", 0, 0, 0.1287], ["Ca", "3a", 0, 0, 0.5135], ["Ag", "3a", 0, 0, 0.3193], ["Ag", "3a", 0, 0, 0.8184], ["Ag", "9b", 0.1652, 0.8348, 0.4039], ["Ag", "9b", 0.1684, 0.8316, 0.8996], ["Bi", "3a", 0, 0, 0.6335]], "relaxed_in": "r²SCAN", "starting_structure": "a calculated one from the Alexandria database"}, "values": {"mean_charges_e": {"Ca": 1.38, "Ag": -0.46, "Bi": -0.49}, "charges_of_unlike_sites_e": {"Ag1": -0.28, "Ag2": -0.57, "Ag3": -0.51, "Ag4": -0.43}, "mean_basin_volumes_Å3": {"Ca": 14.9, "Ag": 23.0, "Bi": 32.5}}, "ground_state": {"method": "r²SCAN", "program": "our DFT code", "energy_above_hull_meV_per_atom": 88, "magnetic_order": "none"}, "run_times": {"this_property": ["Our DFT code, r²SCAN single point with Bader charges (12 atoms, 392 k-points): 67 s on 4 vCPUs (Intel Xeon)."]}}